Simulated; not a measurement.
{"series": "Single impacts of Ar at 25 eV on Si₀.₅Ge₀.₅(100), with OH on each dimer's Si and H on its Ge, on alternate sides of the row, along the normal", "what_changes": "the aim", "about": "These values are gathered from the members' own records, and the series may have further members that aren't given here. A pair of members is compared in the methods that have both. The methods disagree on it if two put it in opposite orders, each by more than any stated margin, and it's otherwise too close to tell if one is within that margin. Signs are counted likewise. A percentage is null where the mean size is within the margin. Agreement between methods doesn't show that they're right.", "quantities": [{"quantity": "the projectile's greatest depth beneath the host's highest atom, in Å", "methods_and_checks": ["Each value is from one trajectory of a neutral atom into a slab at rest, by Born–Oppenheimer dynamics in VASP in the functional that is named. It hasn't been checked against measurements."], "members": [{"member": "a point 0.1 Å from the highest Si atom", "note": "Its own record lists a doubt.", "r²SCAN": -0.97, "PBEsol": -0.92, "RPBE": -0.97}, {"member": "point 1 of an evenly scattered sequence", "note": "Its own record lists a doubt.", "r²SCAN": 3.28}]}, {"quantity": "the greatest kinetic energy of any of the slab's atoms, in eV", "methods_and_checks": ["Each value is from one trajectory of a neutral atom into a slab at rest, by Born–Oppenheimer dynamics in VASP in the functional that is named. It hasn't been checked against measurements."], "members": [{"member": "a point 0.1 Å from the highest Si atom", "note": "Its own record lists a doubt.", "r²SCAN": 12.17, "PBEsol": 12.14, "RPBE": 11.73}, {"member": "point 1 of an evenly scattered sequence", "note": "Its own record lists a doubt.", "r²SCAN": 3.82}]}, {"quantity": "the potential energy at the step with the greatest force on the projectile, in eV", "methods_and_checks": ["Single points in VASP on structures from one r²SCAN trajectory for each member, counted from the slab at rest and the projectile far away. All the methods share those structures, and what an impact leaves is partly chance, so their agreement doesn't make a jump between members a trend. No such energy has been checked against a measurement."], "members": [{"member": "a point 0.1 Å from the highest Si atom", "note": "Its own record lists a doubt.", "r²SCAN": 7.68, "r²SCAN+rVV10": 7.58, "PBEsol": 7.2, "RPBE": 7.95}, {"member": "point 1 of an evenly scattered sequence", "note": "Its own record lists a doubt.", "r²SCAN": 8.42, "r²SCAN+rVV10": 8.22, "PBEsol": 7.55, "RPBE": 8.73}], "agreement": {"margin": 0.2, "all methods": {"on_each_member's_sign": {"agree": 2, "disagree": 0}, "on_each_pair's_order": {"agree": 1, "disagree": 0}}, "r²SCAN+rVV10 against r²SCAN": {"on_each_member's_sign": {"agree": 2, "disagree": 0}, "on_each_pair's_order": {"agree": 1, "disagree": 0}, "mean_difference": -0.15, "mean_absolute_difference_as_percent_of_the_mean_size": 1.9, "mean_absolute_difference_in_changes_between_members_as_percent_of_their_mean_size": 13.5}, "PBEsol against r²SCAN": {"on_each_member's_sign": {"agree": 2, "disagree": 0}, "on_each_pair's_order": {"agree": 1, "disagree": 0}, "mean_difference": -0.675, "mean_absolute_difference_as_percent_of_the_mean_size": 8.4, "mean_absolute_difference_in_changes_between_members_as_percent_of_their_mean_size": 52.7}, "RPBE against r²SCAN": {"on_each_member's_sign": {"agree": 2, "disagree": 0}, "on_each_pair's_order": {"agree": 1, "disagree": 0}, "mean_difference": 0.29, "mean_absolute_difference_as_percent_of_the_mean_size": 3.6, "mean_absolute_difference_in_changes_between_members_as_percent_of_their_mean_size": 5.4}}}, {"quantity": "the lasting energy of the relaxed slab and of all that left it, in eV"}]}